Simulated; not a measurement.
{"material": "amorphous In₇₄Si₁₈Sn₈ oxide", "nominal_atomic_percent": {"In": 28.14, "O": 61.98, "Si": 6.84, "Sn": 3.04}, "how_its_cells_were_made": "The learned potential PET-MAD-S 1.6 cooled 6 melts of about 100 atoms (starting temperature 3200 to 3800 K) at 71 to 85 K/ps, with its pressure corrected to DFT's, to 45% of their starting temperature, and then to 300 K in a few ps. VASP, in r²SCAN+rVV10 without spin, then relaxed each glass's atoms and volume at 0 K. Springs kept the hot anions from pairing. So fast a quench leaves more disorder than a real glass has, and the composition may really crystallise or unmix.", "cells": 6, "density": {"method": "The volume that VASP's r²SCAN+rVV10 gave after the learned potential's quench.", "known_error": "It was 4% from the measured density (root mean square) in 45 oxide glasses and dense films.", "g_per_cm3": 6.13}, "thermal_conductivity": {"method": "Calculated by the harmonic theory of Allen and Feldman, in r²SCAN+rVV10 without spin, by our plane-wave PAW DFT code. That relaxed each cell's atoms again at its volume, to 0.003 eV/Å, and found its force constants by perturbation theory, at 500 eV and Γ. They were interpolated to 4×4×4 wavevectors, with the long-ranged forces of the Born charges. A mode's diffusivity sums its couplings to the others by the heat flux, and we gave that sum's delta function a Gaussian's standard deviation of 1 to 1.1 meV, which is four spacings of the lower half of the modes. The modes have Bose–Einstein statistics, and the structure is frozen at every temperature. Anharmonicity, the long free paths of sound waves, any electrons' heat and a film's interfaces are left out.", "known_error": "It usually reads low, and it failed its check on films. For about 55 bulk oxide glasses at room temperature, it gave a median 0.8 of the measured value, and 0.65 to 1.1 for eight in ten. About a quarter of those were measured as diffusivities, which we multiplied by our own heat capacities. For 19 oxide and nitride films the median was 0.8 too, but that range was 0.5 to 1.6, and it predicted the changes between one laboratory's films no better than assuming none. In–Zn and In–Ga–Zn oxides read 0.45 to 0.75, and no oxide of Hf or Zr could be checked. Other temperatures are nearly unchecked, and the cold values can be much lower still, as Si₃N₄'s was at 100 K.", "numerical_tests": "In tests on three to fourteen oxide cells each, other k-points, a higher cutoff or HSE06 moved the value at 300 K by under 2%. Twice the atoms moved Al₂O₃'s by 2%, and SiO₂'s by −1 ± 8%. VASP's force constants, with our own sum, agreed within 3% in two cells.", "cautions": ["Some of these results are doubtful; see the notes after them."], "at_300_k_w_per_m_k": 0.705, "its_standard_error_over_the_cells": 0.01, "by_cell_at_300_k_w_per_m_k": {"1": 0.692, "2": 0.754, "3": 0.675, "4": 0.69, "5": 0.728, "6": 0.69}, "thermal_diffusivity_at_300_k_mm2_per_s": 0.294, "by_temperature_w_per_m_k": {"100 K": 0.41, "150 K": 0.53, "200 K": 0.611, "250 K": 0.666, "300 K": 0.705, "400 K": 0.752, "500 K": 0.777, "600 K": 0.793}, "notes_on_the_results": {"cautions": ["In cell 2, the Bragg reflections are near or over our limit for a glass, so there may be some crystalline order."]}}, "minimum_thermal_conductivity": {"method": "Cahill and Pohl's formula, for comparison, with the speeds of sound from Voigt's averages of VASP's r²SCAN+rVV10 elastic constants. For those a learned potential proposed how the ions follow a strain.", "known_error": "For about 75 oxides and nitrides, the value at 300 K was a median 1.0 times the measured one, and 0.7 to 1.6 for eight in ten. Such cells' Young's moduli average about a fifth under the measured ones, so the speeds are probably a tenth low.", "longitudinal_and_transverse_speeds_km_per_s": [5.01, 2.53], "at_300_k_w_per_m_k": 0.91, "at_high_temperature_w_per_m_k": 1.0}, "thermodynamics": {"method": "Our harmonic sums over the same r²SCAN+rVV10 modes of our DFT code, at constant volume.", "known_error": "They weren't checked against measurements. They leave out anharmonicity, expansion, the glass transition and the configurational entropy.", "heat_capacity_j_per_g_k": {"100 K": 0.173, "150 K": 0.251, "200 K": 0.312, "250 K": 0.357, "300 K": 0.391, "400 K": 0.436, "500 K": 0.462, "600 K": 0.478}, "vibrational_entropy_at_300_k_j_per_k_and_mole_of_atoms": 20.7, "zero_point_energy_mev_per_atom": 69.6}, "vibrations": {"method": "Our sums over the same harmonic r²SCAN+rVV10 modes and Allen–Feldman diffusivities of our DFT code, with the cells pooled. A participation ratio is 1 where all atoms share a mode's energy equally.", "known_error": "They weren't checked against measurements. In four cells of various glasses, VASP's wavenumbers agreed within about 5 cm⁻¹ (root mean square). So small a cell describes the lowest band poorly, and overstates a localised mode's participation ratio.", "columns": ["per cent of the modes", "their mean diffusivity in mm²/s", "per cent of the conductivity at 300 K", "their mean participation ratio at Γ", "per cent of the infrared intensity at Γ, by the Born charges of every cell"], "by_wavenumber_per_cm": {"0 to 100": [10.7, 0.529, 25.5, 0.24, 1.6], "100 to 200": [20.5, 0.382, 34.2, 0.33, 6.7], "200 to 300": [15.1, 0.234, 14.4, 0.35, 11.2], "300 to 400": [11.9, 0.196, 8.5, 0.28, 14.4], "400 to 500": [12.4, 0.212, 8.2, 0.27, 20.0], "500 to 600": [12.2, 0.212, 6.8, 0.26, 14.9], "600 to 700": [6.8, 0.117, 1.8, 0.12, 5.0], "700 to 800": [2.3, 0.023, 0.1, 0.03, 3.3], "800 to 900": [3.3, 0.048, 0.2, 0.06, 8.2], "900 to 1000": [3.6, 0.093, 0.3, 0.07, 11.0], "1000 to 1100": [1.0, 0.056, 0.0, 0.05, 3.1], "1100 to 1200": [0.1, 0.03, 0.0, 0.02, 0.7]}}, "dielectric_response": {"method": "Perturbation theory in r²SCAN+rVV10 by our DFT code, on a shifted 2×2×2 mesh, with the ions' part from the harmonic modes at Γ. One soft mode can dominate that part in a cell, so these are medians over every cell.", "known_error": "These weren't themselves checked against measurements. In 356 oxide cells both constants were a median 2% above those of a method in VASP, whose static constant erred by about 25% against measured oxides. That one was 1.6 to 1.8 times too high for five of nine films with much La or Zr, and only 0.4 to 0.6 of the four highest measured constants, those of Nb₂O₅, SrTa₂O₆, LaLuO₃ and a bismuth borate.", "electronic_dielectric_constant": 3.98, "static_dielectric_constant": 16.1, "mean_born_charges_e": {"In": 3.28, "O": -2.04, "Si": 3.31, "Sn": 3.95}}, "run_times": ["r²SCAN+rVV10 relaxation, perturbation theory with a field and Allen–Feldman sums in our DFT code, 6 runs (97 to 100 atoms): 569 to 683 s each on 16 vCPUs (AMD EPYC)."]}